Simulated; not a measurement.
{"formula": "ErFeO3", "space_group": "Pnma", "property": "orbital make-up of the electronic states", "method": {"name": "r²SCAN+U (U = 2.5 eV on Fe), with Löwdin's projections of the states", "program": "our DFT code", "known_error": "In our tests on eleven compounds of Cr to Ni, VASP's U, which acts on other orbitals than our DFT code's, gave the d states 1 to 9 points more of the valence edge, in one made the lowest empty state another band's, and moved the d states' centre up by up to 0.4 eV and the anion's p down by up to 0.6 in the five where those were compared, while another choice of orbitals often changes a share by 10 to 60% of itself."}, "notes": ["Our DFT code projects the states on free atoms' orbitals, made orthogonal by Löwdin's method, and our own script averages over energy, so counts and shares are approximate.", "A shell's centre is the mean energy of the middle 80% of its filled states, over all its element's atoms, and its marks are the means around their 10% and 90% points. Its count includes its share of the bonds, so a formally empty shell has one too.", "What a shell has below the lowest energy that is counted, as in the 2s bands of N, O and F, is left out, so its count can be short.", "Energies are from the valence-band top, and states are counted down to −12 eV. A shell may have gaps between its marks, so its centre is a mean and needn't be a level. Weight in a distant band can pull a mark far out, and the centre too.", "The U lowers the filled states of the shell that it acts on and raises the empty ones, so these figures depend on its size.", "The shares of the highest filled and the lowest empty state are means over any states that are degenerate with them. Those within 0.3 eV can differ, since a flatter band nearby can outweigh that state.", "The rest of the states lies in shells that aren't named, such as most elements' outer s, or in no orbital, as between the atoms. Most metals' empty p shells aren't projected on, so their neighbours' counts and shares take in part of that weight.", "The d shell of Er is wide enough to take in part of the neighbours' states, so its weight in the filled states can be too high.", "The remaining notes are on the crystal's structure and ground state.", "Er is calculated as trivalent, with its 4f electrons held in the core, so their moment and levels are left out. Its PAW file is pslibrary's, regenerated with an added f projector that was set by agreement with VASP.", "In our tests on oxides, the gap in r²SCAN with a U missed measured ones by 0.5 eV on average, and was about as often too wide as too narrow.", "r²SCAN+U can choose the wrong magnetic order, or give one to a crystal that really has none."], "structure": {"cell": {"a": 5.575, "b": 7.587, "c": 5.23}, "sites": [["Er", "4c", 0.0716, 0.25, 0.4789], ["Fe", "4a", 0, 0, 0], ["O", "4c", 0.4555, 0.25, 0.6194], ["O", "8d", 0.1941, 0.561, 0.6907]], "relaxed_in": "r²SCAN+U (U = 2.5 eV on Fe)", "starting_structure": "a measured one from the Crystallography Open Database"}, "values": {"filled_shells": {"Er 5d": {"electrons_per_atom": 1.2, "centre_eV": -3.17, "lower_mark_eV": -5.5, "upper_mark_eV": -1.4}, "Fe 3d": {"electrons_per_atom": 5.7, "centre_eV": -5.44, "lower_mark_eV": -6.5, "upper_mark_eV": -1.5}, "O 2p": {"electrons_per_atom": 5.1, "centre_eV": -2.53, "lower_mark_eV": -5.1, "upper_mark_eV": -0.7}}, "shares_within_0.3_eV_of_the_valence_band_top_percent": {"O 2p": 75, "Fe 3d": 19, "Er 5d": 2, "the rest": 4}, "shares_within_0.3_eV_of_the_conduction_band_bottom_percent": {"Fe 3d": 88, "O 2p": 8, "Er 5d": 2, "the rest": 1}, "shares_of_the_highest_filled_state_percent": {"O 2p": 76, "Fe 3d": 18, "Er 5d": 2, "the rest": 4}, "shares_of_the_lowest_empty_state_percent": {"Fe 3d": 86, "Er 5d": 6, "O 2p": 6, "the rest": 2}}, "ground_state": {"method": "r²SCAN+U", "program": "our DFT code", "energy_above_hull_meV_per_atom": 0, "magnetic_order_without_4f_moments": "antiferromagnetic"}, "run_times": {"this_property": ["Our DFT code, r²SCAN+U single point with density of states (20 atoms, 100 k-points, 880-point k-mesh for the density of states, spin-polarised): 91 s on 16 vCPUs (AMD EPYC)."]}}